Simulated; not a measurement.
{"formula": "Sr6AsP2I3", "space_group": "C2/m", "property": "Bader charges", "method": {"name": "r²SCAN+rVV10, with Bader's analysis of the density", "program": "our DFT code", "known_error": "In our tests on over 100 crystals, our DFT code's and VASP's mean charges of an element differed by 0.01 e in the median, and by about 0.3 e at most, in perchlorates, where our DFT code's match a calculation with all the electrons."}, "notes": ["A Bader charge is not an oxidation state: in a salt it's usually smaller, and in an alloy it also counts how the atoms share the space.", "Our own script averages the atoms' charges, and gives any maximum of the density on a bond between two like atoms of a non-metal or metalloid to those atoms.", "The values leave out spin–orbit coupling.", "The remaining notes are on the crystal's structure and ground state.", "The gap in r²SCAN+rVV10 is typically 20 to 30% too narrow, by our tests."], "values": {"mean_charges_e": {"Sr": 1.45, "As": -2.02, "P": -2.05, "I": -0.86}, "mean_basin_volumes_Å3": {"Sr": 20.8, "As": 46.1, "P": 43.5, "I": 52.1}}, "structure": {"cell": {"a": 7.853, "b": 13.601, "c": 8.193, "beta": 108.63}, "sites": [["Sr", "4i", 0.2722, 0, 0.8029], ["Sr", "8j", 0.2346, 0.1689, 0.1972], ["As", "2a", 0, 0, 0], ["P", "4g", 0, 0.3333, 0], ["I", "2d", 0, 0.5, 0.5], ["I", "4h", 0, 0.1661, 0.5]], "relaxed_in": "r²SCAN+rVV10", "starting_structure": "a calculated one from the Alexandria database"}, "ground_state": {"method": "r²SCAN+rVV10", "program": "our DFT code", "energy_above_hull_meV_per_atom": 0, "magnetic_order": "none"}, "run_times": {"this_property": ["Our DFT code, r²SCAN+rVV10 single point with Bader charges (12 atoms, 100 k-points): 23 s on 16 vCPUs (Intel Xeon)."]}}